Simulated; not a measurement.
{"material": "amorphous Nb₇₁Te₂₉ oxide", "nominal_atomic_percent": {"Nb": 21.16, "O": 70.19, "Te": 8.64}, "how_its_cells_were_made": "The learned potential PET-MAD-S 1.6 cooled 6 melts of about 104 atoms (starting temperature 3300 to 3900 K) at 73 to 87 K/ps, with its pressure corrected to DFT's, to 45% of their starting temperature, and then to 300 K in a few ps. VASP, in r²SCAN+rVV10 without spin, then relaxed each glass's atoms and volume at 0 K. Springs kept the hot anions from pairing. So fast a quench leaves more disorder than a real glass has, and the composition may really crystallise or unmix.", "cell": "Number 2 of 6. One cell's values scatter about the glass's.", "atoms_in_the_cell": {"Nb": 22, "O": 73, "Te": 9}, "structure": {"method": "A learned potential's quench, last relaxed in r²SCAN+rVV10 by our DFT code.", "cubic_cell_side_angstrom": 11.635, "positions_angstrom": {"Nb": [[6.87, 6.65, 0.7], [5.02, 1.67, 3.24], [3.75, 4.48, 8.99], [5.9, 9.47, 8.5], [0.11, 8.68, 4.39], [4.97, 6.61, 7.08], [2.77, 10.6, 2.52], [10.88, 10.19, 7.06], [9.25, 10.74, 10.16], [7.41, 3.38, 1.72], [9.76, 2.99, 8.94], [9.41, 2.73, 5.21], [11.53, 11.51, 1.2], [10.92, 3.45, 0.72], [4.92, 10.39, 5.52], [7.93, 0.24, 7.42], [9.38, 8.87, 1.65], [3.83, 8.45, 11.24], [6.34, 2.03, 10.13], [0.5, 0.7, 4.86], [1.51, 7.39, 8.58], [9.69, 5.81, 3.21]], "O": [[4.58, 5.24, 10.56], [7.46, 8.15, 1.55], [2.16, 4.19, 9.6], [3.7, 6.16, 5.66], [3.45, 6.49, 8.38], [10.66, 11.62, 11.16], [9.25, 0.79, 8.72], [5.63, 0.4, 4.54], [10.7, 8.59, 6.04], [10.01, 9.14, 3.52], [4.3, 0.13, 2.26], [7.81, 0.43, 11.16], [8.03, 2.92, 9.66], [1.25, 9.49, 3.03], [4.03, 0.26, 6.61], [6.41, 10.67, 6.95], [0.23, 6.64, 9.65], [9.89, 7.09, 1.7], [6.26, 3.13, 3.28], [10.26, 9.8, 8.94], [7.95, 1.45, 6.06], [11.21, 2.44, 4.69], [5.54, 7.64, 11.35], [1.27, 3.76, 1.02], [4.9, 2.93, 9.52], [6.5, 1.02, 8.55], [1.81, 0.45, 3.51], [11.0, 6.72, 4.13], [10.72, 2.8, 10.58], [4.58, 9.03, 6.87], [6.46, 3.31, 0.19], [9.78, 4.93, 8.98], [6.43, 9.34, 4.59], [9.49, 3.22, 7.0], [7.52, 10.2, 9.17], [10.84, 11.61, 3.22], [11.59, 2.48, 8.15], [8.99, 4.36, 4.47], [8.77, 1.62, 3.64], [7.91, 5.22, 1.95], [8.5, 10.78, 2.07], [10.75, 4.5, 2.44], [8.2, 7.08, 3.9], [3.07, 6.87, 0.5], [3.57, 9.49, 1.11], [1.68, 11.33, 0.95], [3.68, 10.02, 4.19], [8.95, 10.33, 6.86], [3.32, 3.04, 7.42], [10.59, 5.24, 11.56], [7.96, 6.11, 10.97], [1.57, 1.36, 6.26], [11.02, 9.64, 1.17], [2.66, 5.14, 2.94], [5.37, 4.94, 7.57], [6.19, 7.65, 8.36], [3.6, 2.65, 2.2], [4.74, 9.72, 9.9], [1.25, 6.1, 7.07], [2.46, 8.37, 10.0], [0.49, 11.38, 8.11], [8.94, 9.4, 11.39], [11.45, 1.76, 1.46], [5.3, 0.78, 11.23], [1.68, 7.63, 4.82], [6.64, 1.2, 1.92], [0.63, 10.36, 5.4], [10.52, 0.29, 5.92], [3.96, 2.43, 4.78], [9.1, 2.87, 1.16], [5.37, 5.64, 1.53], [6.34, 6.85, 5.74], [0.84, 8.82, 7.78]], "Te": [[9.95, 6.35, 10.22], [7.67, 8.1, 5.34], [1.4, 1.36, 8.18], [3.76, 5.14, 0.69], [9.01, 11.38, 3.81], [4.67, 2.07, 6.5], [1.96, 3.41, 2.76], [1.88, 5.84, 5.32], [6.47, 11.4, 0.71]]}}, "density": {"method": "The volume that VASP's r²SCAN+rVV10 gave after the learned potential's quench.", "known_error": "It was 4% from the measured density (root mean square) in 45 oxide glasses and dense films.", "g_per_cm3": 4.6}, "thermal_conductivity": {"method": "Calculated by the harmonic theory of Allen and Feldman, in r²SCAN+rVV10 without spin, by our plane-wave PAW DFT code. That relaxed the cell's atoms again at its volume, to 0.003 eV/Å, and found its force constants by perturbation theory, at 500 eV and Γ. They were interpolated to 4×4×4 wavevectors, with the long-ranged forces of the Born charges. A mode's diffusivity sums its couplings to the others by the heat flux, and we gave that sum's delta function a Gaussian's standard deviation of 1 meV, which is four spacings of the lower half of the modes. The modes have Bose–Einstein statistics, and the structure is frozen at every temperature. Anharmonicity, the long free paths of sound waves, any electrons' heat and a film's interfaces are left out.", "known_error": "It usually reads low, and it failed its check on films. For about 55 bulk oxide glasses at room temperature, it gave a median 0.8 of the measured value, and 0.65 to 1.1 for eight in ten. About a quarter of those were measured as diffusivities, which we multiplied by our own heat capacities. For 19 oxide and nitride films the median was 0.8 too, but that range was 0.5 to 1.6, and it predicted the changes between one laboratory's films no better than assuming none. In–Zn and In–Ga–Zn oxides read 0.45 to 0.75, and no oxide of Hf or Zr could be checked. Other temperatures are nearly unchecked, and the cold values can be much lower still, as Si₃N₄'s was at 100 K.", "at_300_k_w_per_m_k": 0.663, "along_x_y_and_z_at_300_k_w_per_m_k": [0.647, 0.626, 0.716], "by_temperature_w_per_m_k": {"100 K": 0.353, "150 K": 0.474, "200 K": 0.559, "250 K": 0.619, "300 K": 0.663, "400 K": 0.72, "500 K": 0.753, "600 K": 0.773}}, "dielectric_response": {"method": "Perturbation theory in r²SCAN+rVV10 by our DFT code, on a shifted 2×2×2 mesh, with the ions' part from the harmonic modes at Γ. One soft mode can dominate that part in a cell.", "known_error": "These weren't themselves checked against measurements. In 356 oxide cells both constants were a median 2% above those of a method in VASP, whose static constant erred by about 25% against measured oxides. That one was 1.6 to 1.8 times too high for five of nine films with much La or Zr, and only 0.4 to 0.6 of the four highest measured constants, those of Nb₂O₅, SrTa₂O₆, LaLuO₃ and a bismuth borate.", "electronic_dielectric_constant": 4.54, "static_dielectric_constant": 28.0, "mean_born_charges_e": {"Nb": 6.54, "O": -2.48, "Te": 4.15}}, "run_times": ["r²SCAN+rVV10 relaxation, perturbation theory with a field and Allen–Feldman sums in our DFT code (104 atoms): 832 s on 16 vCPUs (AMD EPYC)."]}